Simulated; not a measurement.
{"formula": "CaY2Au", "space_group": "Cmcm", "property": "electric field gradients and quadrupole couplings", "method": {"name": "r²SCAN", "program": "dft", "known_error": "These runs use the DFT code's usual PAW data, as the ground state did."}, "notes": ["The gradients are for atoms at rest. Vzz is the tensor's principal value of largest size. A coupling is the size of eQVzz/h, for the isotope's tabulated quadrupole moment Q (Stone, IAEA, INDC(NDS)-0833, 2021).", "Spin–orbit coupling is left out, which can move the gradients at and beside Au. In our tests it moved some heavy elements' by next to nothing, and Bi's in Bi₂Se₃ by over half.", "The gradients are those of the magnetic state, whose order, uneven filling of the orbitals or slight distortion can give a site a gradient or an asymmetry that the structure's symmetry forbids. Where it makes a site's atoms differ, the largest is given. An NQR line leaves out the hyperfine field of that order, which would split it.", "The remaining notes are on the crystal's structure and ground state.", "r²SCAN can give a metal moments that are too large, or that the real one lacks, and can choose the wrong order."], "caution": "Some of these results are doubtful; see the notes after them.", "values": {"sites": {"Ca": {"Vzz_1e21_V_per_m2": -1.27, "asymmetry": 0.43, "isotope": "43Ca", "quadrupole_coupling_size_MHz": 1.26, "highest_NQR_line_MHz": 0.264}, "Y": {"Vzz_1e21_V_per_m2": 1.51, "asymmetry": 0.24}, "Au": {"Vzz_1e21_V_per_m2": 28.0, "asymmetry": 0.77, "Vzz_axis": "along a", "isotope": "197Au", "quadrupole_coupling_size_MHz": 370, "highest_NQR_line_MHz": 203}}}, "structure": {"cell": {"a": 3.89, "b": 12.824, "c": 9.639}, "sites": [["Ca", "4c", 0, 0.0649, 0.25], ["Y", "8f", 0, 0.3548, 0.0587], ["Au", "4c", 0, 0.7552, 0.25]], "relaxed_in": "r²SCAN", "starting_structure": "a calculated one from the Alexandria database"}, "ground_state": {"method": "r²SCAN", "program": "dft", "energy_above_hull_meV_per_atom": 87, "magnetic_order": "ferromagnetic"}, "notes_on_the_results": {"notes": ["By Löwdin's projections in the DFT code, Au's d orbitals hold 9.57 electrons, and dxy + dx²−y² − (dxz + dyz)/2 − dz² is −0.01, with z along the axis of Vzz. These counts move charge from anions to cations, so they compare only between sites with like neighbours, and to about 0.03 electron. A positive imbalance makes Vzz more positive, but uneven p orbitals, which aren't counted, often outweigh it.", "The gradient at Au is less sure than the known error says. Those of linear gold(I) were 11 to 38% too small, and those of square-planar gold(III) up to 1.9 mm/s off, most of all where the measured one is near zero.", "At Ca and Y, a coarser mesh of k-points may change the gradient by up to a quarter, or by 0.04 × 10²¹ V/m² where it is small."]}, "run_times": {"this_property": ["r²SCAN single point with electric field gradients (8 atoms, 1,800 k-points, spin-polarised): 5.1 min on 16 vCPUs (Intel Xeon).", "r²SCAN single point with electric field gradients on a coarser k-mesh as a check (8 atoms, 864 k-points, spin-polarised): 57 s on 16 vCPUs (Intel Xeon).", "r²SCAN single point (8 atoms, 432 k-points, spin-polarised): 37 s on 16 vCPUs (AMD EPYC).", "Together these used 1.8 vCPU-hours."]}}